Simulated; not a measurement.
{"formula": "Mn2Si2O7", "space_group": "C2/m", "property": "band gap and magnetic moments under pressure", "method": {"name": "r²SCAN+U (U = 1.7 eV on Mn), from cells of slightly less and more volume with the shape and atoms relaxed, at 0 K", "program": "dft", "known_error": "In our tests of r²SCAN on nine mostly stiff crystals without moments, the gap's dE/d ln V was on average 1.0 eV from the measured one and its dE/dP 7 meV per GPa, though a soft crystal's error per GPa can be many times that, and those tests say nothing of a magnet's slopes."}, "notes": ["The remaining notes are on the crystal's structure and ground state.", "In our tests on oxides, the gap in r²SCAN with a U missed measured ones by 0.5 eV on average, and was about as often too wide as too narrow.", "r²SCAN+U can choose the wrong magnetic order, or give one to a crystal that really has none."], "caution": "Some of these results are doubtful; see the notes after them.", "values": {"gap_slope_with_pressure_meV_per_GPa": null, "gap_slope_with_log_volume_eV": null, "least_direct_gap_slope_with_log_volume_eV": null, "log_moment_slope_with_log_volume": 0.21, "hydrostatic_bulk_modulus_GPa": 107}, "structure": {"cell": {"a": 6.753, "b": 8.069, "c": 4.753, "beta": 109.55}, "sites": [["Mn", "4g", 0, 0.3133, 0], ["Si", "4i", 0.2042, 0, 0.4037], ["O", "2c", 0, 0, 0.5], ["O", "4i", 0.3983, 0, 0.7264], ["O", "8j", 0.2112, 0.1644, 0.2125]], "relaxed_in": "r²SCAN+U (U = 1.7 eV on Mn)", "starting_structure": "a calculated one from the Open Quantum Materials Database"}, "ground_state": {"method": "r²SCAN+U", "program": "dft", "energy_above_hull_meV_per_atom": 56, "band_gap_eV": 1.95, "magnetic_order": "antiferromagnetic"}, "notes_on_the_results": {"notes": ["With 2% less and more volume (steps of 0.02 in ln V), and the shape and atoms relaxed, in the same magnetic order, the pressure changes by +2.37 and −1.90 GPa, which is a bulk modulus of 107 GPa. Each 1% of volume changes a by 0.70%, b by 0.14% and c by 0.35%, and the angles too.", "The r²SCAN+U gap changes by −45 meV when squeezed and by +25 meV when stretched. Those make no single slope. The squeezed side alone gives a dE/d ln V of 2.23 eV and the stretched side 1.25, and neither counts as a result.", "The least direct gap changes by −7 meV when squeezed and by −1 meV when stretched. Those make no single slope. The squeezed side alone gives a dE/d ln V of 0.37 eV and the stretched side −0.04, and neither counts as a result.", "The integral of the spin density's size, which is 0.75 μB per atom, changes by −0.44% when squeezed and by +0.41% when stretched, so d ln m/d ln V is 0.21.", "In this method a strain lowers the structure's energy, so it is mechanically unstable, and these results are for it with its symmetry kept.", "The remaining notes are on the crystal's structure and ground state.", "In rougher runs, whose k-points may differ, another magnetic order lies only 2.0 meV per Mn above the one that is given, and has a gap in r²SCAN+U that is about 0.6 eV narrower."]}, "run_times": {"this_property": ["r²SCAN+U relaxation in a fixed cell, 9 runs (11 atoms, 324 k-points, spin-polarised): from 20 s (2 steps) to 37 s (5 steps) on 16 vCPUs (AMD EPYC), summing to 4.4 min.", "r²SCAN+U single point with band energies, 3 runs (11 atoms, 324 k-points, bands at 75 k-points, spin-polarised): 14 to 19 s each on 16 vCPUs (AMD EPYC), summing to 49 s.", "Together these used 83 vCPU-minutes."]}}